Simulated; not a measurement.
{"formula": "Bi2F7", "space_group": "P2_1/m", "property": "electric field gradients and quadrupole couplings", "method": {"name": "r²SCAN+rVV10", "program": "dft", "known_error": "In our tests on 74 crystals, 83 quadrupole couplings of various elements lay typically 10% from the measured ones, and within 25% four times in five, though small ones can be far off."}, "notes": ["The gradients are for atoms at rest. Vzz is the tensor's principal value of largest size. A coupling is the size of eQVzz/h, for the isotope's tabulated quadrupole moment Q (Stone, IAEA, INDC(NDS)-0833, 2021, and for Bi arXiv:2503.19488). A site's number counts its element's sites in the structure's order. The gradients are calculated with harder PAW data than usual, which can change the gradients at elements other than Bi by about a tenth.", "Spin–orbit coupling is left out, which can move the gradients at and beside Bi. In our tests it moved some heavy elements' by next to nothing, and Bi's in Bi₂Se₃ by over half.", "The remaining notes are on the crystal's structure and ground state.", "The gap of a halide in r²SCAN+rVV10 is typically 25 to 35% too narrow, by our tests."], "caution": "The crystal's structure or ground state is in some doubt; see the notes after the results.", "structure": {"cell": {"a": 4.486, "b": 10.826, "c": 10.792, "beta": 92.42}, "sites": [["Bi", "2e", 0.1141, 0.25, 0.4745], ["Bi", "2e", 0.7021, 0.25, 0.0825], ["Bi", "4f", 0.3116, 0.5626, 0.2228], ["F", "2e", 0.4278, 0.25, 0.9161], ["F", "2e", 0.394, 0.25, 0.6257], ["F", "2e", 0.8393, 0.25, 0.3239], ["F", "2e", 0.9074, 0.25, 0.7786], ["F", "4f", 0.138, 0.0009, 0.7728], ["F", "4f", 0.123, 0.6165, 0.4466], ["F", "4f", 0.2029, 0.5795, 0.0298], ["F", "4f", 0.3542, 0.1152, 0.3992], ["F", "4f", 0.337, 0.131, 0.143]], "relaxed_in": "r²SCAN+rVV10", "starting_structure": "a guess, made by putting other elements into another crystal's structure, and relaxing or resizing it with learned potentials"}, "values": {"sites": {"Bi1": {"Vzz_1e21_V_per_m2": 5.32, "asymmetry": 0.79, "Vzz_axis": "along a", "isotope": "209Bi", "quadrupole_coupling_size_MHz": 54.3, "highest_NQR_line_MHz": 8.57}, "Bi2": {"Vzz_1e21_V_per_m2": -35.7, "asymmetry": 0.07, "Vzz_axis": "at 17° to its shortest bond (to F)", "isotope": "209Bi", "quadrupole_coupling_size_MHz": 365, "highest_NQR_line_MHz": 60.8}, "Bi3": {"Vzz_1e21_V_per_m2": -33.8, "asymmetry": 0.18, "Vzz_axis": "at 40° to its shortest bond (to F)", "isotope": "209Bi", "quadrupole_coupling_size_MHz": 345, "highest_NQR_line_MHz": 57.3}, "F1": {"Vzz_1e21_V_per_m2": 9.02, "asymmetry": 0.09}, "F2": {"Vzz_1e21_V_per_m2": 17.1, "asymmetry": 0.19}, "F3": {"Vzz_1e21_V_per_m2": 19.0, "asymmetry": 0.06}, "F4": {"Vzz_1e21_V_per_m2": 8.9, "asymmetry": 0.33}, "F5": {"Vzz_1e21_V_per_m2": 10.2, "asymmetry": 0.14}, "F6": {"Vzz_1e21_V_per_m2": 18.3, "asymmetry": 0.06}, "F7": {"Vzz_1e21_V_per_m2": 10.4, "asymmetry": 0.24}, "F8": {"Vzz_1e21_V_per_m2": 18.7, "asymmetry": 0.09}, "F9": {"Vzz_1e21_V_per_m2": 9.28, "asymmetry": 0.56}}}, "ground_state": {"method": "r²SCAN+rVV10", "program": "dft", "energy_above_hull_meV_per_atom": 16, "magnetic_order": "none"}, "notes_on_the_results": {"notes": ["By Löwdin's projections, Bi1's p orbital along the axis of Vzz holds 0.45 electrons, and the two across it 0.46 each on average; Bi2's p orbital along the axis of Vzz holds 0.49 electrons, and the two across it 0.40 each on average; Bi3's p orbital along the axis of Vzz holds 0.47 electrons, and the two across it 0.40 each on average. These counts move charge from anions to cations, so they compare only between sites with like neighbours, and to about 0.03 electron. In our tests an imbalance of under 0.2 electron followed the gradient poorly.", "The remaining notes are on the crystal's structure and ground state.", "The crystal's relaxation moved far from the starting structure."]}, "run_times": {"this_property": ["r²SCAN+rVV10 single point with electric field gradients (36 atoms, 84 k-points, 800 eV cutoff): 66 s on 16 vCPUs (AMD EPYC).", "r²SCAN+rVV10 single point (36 atoms, 84 k-points): 36 s on 16 vCPUs (AMD EPYC).", "Together these used 27 vCPU-minutes."]}}